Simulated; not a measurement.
{"conductor": "CuAl2 (θ phase)", "grain_boundary": "asymmetric 31° boundary (-5 -3 4)/(-3 2 1)", "guest": "O", "series": ["One O atom in each repeat of the asymmetric 31° boundary (-5 -3 4)/(-3 2 1) of CuAl2 (θ phase)"], "method_of_the_energies": "Plane-wave PAW DFT in our DFT code, at 0 K, without vibrations or spin–orbit coupling. The periodic cell has 236 atoms, and two boundaries about 15 Å apart, which an inversion makes alike. r²SCAN relaxed its atoms (to 0.015 eV/Å, on a coarser mesh, and without the program's test for saddles) and its third vector. The energies are single points on a mesh of 18 k-points in the whole zone, in a single layer along the normal, with a Gaussian smearing of 0.15 eV extrapolated to none, and with the search for lower electronic states on. Those in PBEsol and RPBE are on r²SCAN's structures, scaled evenly to each method's own bulk volume. The plane waves fade out smoothly around 540 eV in r²SCAN, 510 eV in PBEsol and 510 eV in RPBE. The segregation energy is the cost of moving the guest to the boundary from the perfect crystal, so a negative one favours the boundary. In the perfect crystal the guest is taken as an added atom, and has the lowest of 2 forms that r²SCAN relaxed, in holes that a learned potential proposed. That cell is fixed, and has 144 sites and 66 k-points. Any of the host's formula units that are gained or lost count at the bulk's energy. The clean boundary has the same cutoffs and k-points.", "method_of_the_resistance": "Landauer transmission at zero bias between two semi-infinite perfect crystals, from plane-wave PAW DFT in our DFT code, in r²SCAN, PBEsol and LAK (the meta-GGA of Lebeda, Aschebrock and Kümmel), all on one structure. The junction's potential comes from a slab of 346 atoms, with about 15 Å or more of each crystal, k-points that span 38 Å or more, a Gaussian smearing of 0.1 eV and no search for lower electronic states. Each crystal's potential comes from a bulk run of its own. The plane waves fade out smoothly around 540 eV in r²SCAN, 510 eV in PBEsol and 570 eV in LAK. The conductance per area, G, is averaged over the electrons' energies at 300 K, with the atoms at rest, and is summed over 42 inequivalent k-points in r²SCAN, on a fixed mesh of 10×8. With G₁ and G₂ the perfect crystals' ballistic conductances, the specific resistance is 1/G − (1/G₁ + 1/G₂)/2, a formula that takes the arriving electrons' directions to be randomised. 1 fΩ m² is 10⁻¹⁵ Ω m². The junction is one boundary of the periodic cell, cut midway to the next on each side, and not relaxed again. The program's second, refined self-consistent run was left out.", "structure_found_by": "The clean boundary is the lowest that r²SCAN relaxed after a search on learned potentials. The learned potential PET-MAD relaxed one O atom in each of 199 of the boundary's holes, which gave 88 unlike sites that lie within 4 Å of its plane and beside a disturbed atom. This series takes that potential's three lowest, and others spread evenly over its ranks. This one was number 46 from the lowest, and r²SCAN relaxed it, with no annealing. The guests repeat with the cell.", "tests": "For three lone O and C atoms at such boundaries in Ru and Cu, finer meshes at the boundary changed the segregation energy by at most 0.025 eV (2.5%). A finer sum over k-points, with 15 Å of each crystal in place of 11, changed the added resistance by at most 3% of itself. Thicker grains weren't tested with a guest. Without one, grains about 1.7 times as thick changed the resistance by 7% in MoSi2, by 4% in Cu and by under 2% in seven other conductors. On 15 ordered grain boundaries in 11 conductors, 25 Å of each crystal in the slab changed the resistance by at most 0.5%. As a second code, SIESTA with TBtrans repeated 21 of our smaller general boundaries and faults in PBEsol, on the same structures and by the same formula. Of those, 9 had guests, and all were drawn at random. Our DFT code's whole resistance differed from SIESTA's by a median 0.9%, and by at most 19%.", "lab_check": "We found no usable measurement of what a known amount of an impurity adds to a boundary's resistance. On elemental metals' clean boundaries this method missed its lab check, as in earlier studies, since real polycrystals resisted up to several times as much. These energies haven't been compared with measurements.", "geometry": {"chosen": "At random, from the boundaries with unlike planes on the two sides that fit a small periodic cell, are turned by over 15° and lie over 10° from a symmetric one. It stands for a general boundary, but isn't a draw from a real film's.", "lower grain": {"plane": "(-5 -3 4)", "along_x": "[1 -3 -1]"}, "upper grain": {"plane": "(-3 2 1)", "along_x": "[-1 -1 -1]"}, "disorientation_deg": 31, "that_smallest_equivalent_rotation's_axis_from_the_boundary's_normal_deg": 90, "largest_strain_of_either_grain_in_the_plane_percent": 0.4, "r²SCAN_lattice_constants_A": [6.001, 6.001, 4.8]}, "guests_per_nm2": 0.91, "segregation_energy_eV": {"r²SCAN": 1.04, "PBEsol": 1.12, "RPBE": 0.93}, "resistance": {"r²SCAN": {"specific_resistance_fOhm_m2": 1.08, "conductance_per_fOhm_m2": 0.4676, "perfect_crystal's_ballistic_conductance_per_fOhm_m2": {"lower grain": 0.962, "upper grain": 0.933}, "percent_of_channels_reflected": {"lower grain": 51.4, "upper grain": 49.9}, "percent_that_must_reflect_for_want_of_a_channel_at_the_same_wavevector_of_this_cell": {"lower grain": 7.0, "upper grain": 4.0}, "change_in_the_resistance_on_every_other_k_point_percent": 0.0}, "PBEsol": {"specific_resistance_fOhm_m2": 1.01, "conductance_per_fOhm_m2": 0.4913, "perfect_crystal's_ballistic_conductance_per_fOhm_m2": {"lower grain": 0.995, "upper grain": 0.964}, "percent_of_channels_reflected": {"lower grain": 50.6, "upper grain": 49.0}, "percent_that_must_reflect_for_want_of_a_channel_at_the_same_wavevector_of_this_cell": {"lower grain": 6.0, "upper grain": 3.0}, "change_in_the_resistance_on_every_other_k_point_percent": 0.8}, "LAK": {"specific_resistance_fOhm_m2": 1.12, "conductance_per_fOhm_m2": 0.4554, "perfect_crystal's_ballistic_conductance_per_fOhm_m2": {"lower grain": 0.944, "upper grain": 0.915}, "percent_of_channels_reflected": {"lower grain": 51.7, "upper grain": 50.2}, "percent_that_must_reflect_for_want_of_a_channel_at_the_same_wavevector_of_this_cell": {"lower grain": 7.0, "upper grain": 4.0}, "change_in_the_resistance_on_every_other_k_point_percent": -0.2}}, "its_range_across_methods_as_percent_of_their_mean": 9.8, "resistivity_that_one_such_boundary_across_a_line_every_10_nm_would_add_uOhm_cm": {"r²SCAN": 10.8, "PBEsol": 10.1, "LAK": 11.2}, "the_clean_boundary": {"r²SCAN_energy_J_m2": 0.49, "specific_resistance_fOhm_m2": {"r²SCAN": 0.999, "PBEsol": 0.932, "LAK": 1.03}}, "added_resistance": {"fOhm_m2": {"r²SCAN": 0.083, "PBEsol": 0.083, "LAK": 0.086}, "as_percent_of_the_clean": {"r²SCAN": 8.3, "PBEsol": 8.9, "LAK": 8.3}, "agreement": "Every method has the resistance rise.", "fOhm_m2_on_every_other_k_point": {"r²SCAN": 0.077, "PBEsol": 0.075, "LAK": 0.079}}, "the_boundary": {"about": "In r²SCAN, against the perfect crystal with as many atoms. An atom is disturbed if its dozen or so nearest neighbours lie, as a root mean square, over 0.24 Å from their places on either side, where one of the wrong element counts as missing. Those counts, the distances and the holes are of the host's atoms alone. A guest's neighbours reach to 1.25 times its shortest bond to another element, allowing for the atoms' sizes.", "guests": [{"height_over_the_boundary's_plane_A": 0.0, "neighbours_A": [["Al", 1.82], ["Al", 1.82], ["Al", 1.92], ["Cu", 2.13]], "Voronoi_volume_A3": 11.2}], "the_guest_in_the_bulk": {"sort": "an added atom", "neighbours_A": [["Al", 1.92], ["Al", 1.92], ["Al", 1.92], ["Al", 1.92]], "Voronoi_volume_A3": 10.6}, "farthest_that_a_host_atom_moved_A": 0.82, "with_the_guests": {"repeat's_area_A2": 110.3, "excess_volume_A3_per_A2": 0.12, "disturbed_atoms_per_nm2": 48.1, "thickness_of_their_layer_A": 8.4, "change_in_pairs_within_2.96_A_per_nm2": {"Al–Al": 29.0, "Al–Cu": -4.5, "Cu–Cu": 0.9}, "shortest_distances_A": {"Al–Al": {"here": 2.61, "in_the_bulk": 2.7}, "Al–Cu": {"here": 2.36, "in_the_bulk": 2.56}, "Cu–Cu": {"here": 2.36, "in_the_bulk": 2.4}}, "roomiest_hole's_distance_to_its_atoms_A": {"here": 2.21, "in_the_bulk": 1.85}}, "clean": {"repeat's_area_A2": 110.3, "excess_volume_A3_per_A2": 0.05, "disturbed_atoms_per_nm2": 42.6, "thickness_of_their_layer_A": 7.5, "change_in_pairs_within_2.96_A_per_nm2": {"Al–Al": 19.9, "Al–Cu": -2.7, "Cu–Cu": -0.9}, "shortest_distances_A": {"Al–Al": {"here": 2.62, "in_the_bulk": 2.7}, "Al–Cu": {"here": 2.34, "in_the_bulk": 2.56}, "Cu–Cu": {"here": 2.35, "in_the_bulk": 2.4}}, "roomiest_hole's_distance_to_its_atoms_A": {"here": 2.13, "in_the_bulk": 1.85}}}, "structure": {"repeat_in_the_plane_A": [[9.7691, 0.0, 0.0], [3.799, 11.289, 0.0]], "lower_crystal": {"fills_the_heights_below_A": 0.0, "vectors_A": [[-9.7691, 0.0, 0.0], [-3.799, -11.289, 0.0], [3.1029, 3.6834, 0.7826]], "atoms_A": [["Cu", 4.945, 4.665, 0.39], ["Cu", 4.364, 6.385, 1.958], ["Al", 1.897, 4.62, -2.565], ["Al", 6.161, 6.907, 0.218], ["Al", 4.988, 5.257, -2.099], ["Al", 3.07, 6.271, -0.249]]}, "atoms_between_A": [["Al", 6.174, 6.914, 0.215], ["Al", 10.503, 5.018, 0.244], ["Cu", 4.944, 4.652, 0.374], ["Cu", 11.718, 10.312, 0.392], ["Al", 6.177, 9.971, 0.543], ["Al", 10.503, 8.083, 0.567], ["Al", 9.253, 10.612, 1.02], ["Al", 3.826, 8.716, 1.023], ["Cu", 1.26, 2.695, 1.164], ["Cu", 8.05, 8.384, 1.192], ["Al", 5.478, 2.32, 1.291], ["Al", 9.819, 0.458, 1.347], ["Al", 8.572, 2.964, 1.768], ["Al", 3.12, 1.091, 1.835], ["Cu", 4.376, 6.396, 1.934], ["Cu", 7.358, 0.729, 1.97], ["Al", 8.59, 6.057, 2.083], ["Al", 3.132, 4.158, 2.101], ["Al", 6.269, 4.756, 2.538], ["Al", 11.682, 6.678, 2.541], ["Cu", 10.457, 4.434, 2.717], ["Cu", 7.455, 10.103, 2.792], ["Al", 6.231, 7.883, 2.886], ["Al", 11.68, 9.739, 2.907], ["Al", 5.002, 10.395, 3.388], ["Al", 9.318, 8.503, 3.402], ["Cu", 3.785, 8.154, 3.502], ["Cu", 6.759, 2.437, 3.512], ["Al", 1.193, 2.134, 3.673], ["Al", 5.562, 0.205, 3.745], ["Al", 4.279, 2.707, 4.004], ["Al", 8.646, 0.872, 4.211], ["Cu", 9.862, 6.18, 4.251], ["Al", 4.292, 5.769, 4.336], ["Cu", 3.07, 0.537, 4.385], ["Al", 8.673, 3.879, 4.416], ["Al", 7.421, 6.429, 4.798], ["Al", 1.895, 4.561, 4.992], ["Cu", 6.258, 4.185, 5.024], ["Cu", 12.98, 9.921, 5.131], ["Al", 11.685, 7.736, 5.136], ["Al", 7.448, 9.535, 5.328], ["Al", 5.115, 8.256, 5.662], ["Al", 10.513, 10.182, 5.863], ["Cu", 9.284, 7.892, 5.895], ["Cu", 2.357, 2.297, 5.928], ["Al", 6.683, 1.848, 5.998], ["Al", 1.261, 0.009, 6.138], ["Al", 4.253, 3.767, 6.427], ["Cu", 5.6, 5.958, 6.435], ["Al", 9.724, 2.625, 6.566], ["Al", 4.315, 0.642, 6.626], ["Al", 9.641, 5.522, 6.635], ["Cu", 8.583, 0.362, 6.898], ["Al", 3.199, 6.292, 6.927], ["Al", 7.445, 7.408, 7.468], ["Al", 3.278, 9.231, 7.513], ["Cu", 8.69, 9.615, 7.56], ["Al", 10.808, 7.747, 7.856], ["Al", 6.84, 4.521, 7.909], ["Al", 1.861, 4.284, 8.097], ["Cu", 5.516, 2.464, 8.129], ["Al", 6.061, 9.758, 8.169], ["Cu", 5.062, 7.407, 8.241], ["Al", 2.171, 1.599, 8.336], ["O", 3.918, 1.086, 8.451], ["Al", 7.915, 2.078, 8.614], ["Cu", 9.174, 4.232, 8.64], ["Al", 10.867, 10.473, 8.653], ["Cu", 4.351, 4.64, 8.672], ["Al", 0.123, 0.14, 9.268], ["Cu", 2.961, 6.432, 9.472], ["Cu", 7.919, 6.197, 9.568], ["Al", 8.209, 11.056, 9.601], ["Al", 9.05, 8.432, 9.825], ["Al", 4.159, 8.623, 10.056], ["Al", 10.356, 5.953, 10.17], ["Cu", 6.641, 8.223, 10.195], ["Cu", 11.49, 8.389, 10.23], ["Al", 10.376, 2.844, 10.323], ["Al", 5.456, 6.028, 10.405], ["Al", 5.511, 3.167, 10.526], ["Al", 2.914, 4.302, 10.888], ["Cu", 5.66, 10.352, 10.896], ["Al", 7.929, 4.202, 10.947], ["Cu", 10.248, 10.295, 11.06], ["Al", 7.734, 1.212, 11.131], ["Al", 2.821, 1.238, 11.44], ["Cu", 5.278, 0.934, 11.809], ["Cu", 0.406, 0.837, 11.837], ["Al", 12.639, 10.038, 11.895], ["Al", 7.885, 9.855, 11.986], ["Al", 2.996, 6.93, 11.997], ["Al", 7.908, 6.836, 12.011], ["Al", 5.435, 8.165, 12.511], ["Al", 10.253, 8.159, 12.513], ["Cu", 4.135, 2.879, 12.652], ["Cu", 9.063, 2.813, 12.653], ["Al", 10.296, 5.057, 12.704], ["Al", 5.411, 5.03, 12.834], ["Al", 6.597, 2.539, 13.347], ["Cu", 2.942, 4.804, 13.43], ["Cu", 7.863, 4.755, 13.447], ["Al", 1.655, 2.589, 13.46], ["Al", 5.497, 10.779, 13.544], ["Al", 10.347, 10.806, 13.582], ["Al", 8.937, 0.715, 14.08], ["Al", 4.055, 0.758, 14.087], ["Cu", 11.538, 6.751, 14.199], ["Cu", 6.658, 6.703, 14.243], ["Al", 3.014, 8.954, 14.321], ["Al", 7.909, 8.893, 14.412], ["Al", 9.107, 6.43, 14.894], ["Al", 4.204, 6.442, 14.942], ["Cu", 5.447, 8.669, 14.983], ["Cu", 10.337, 8.674, 15.017], ["Al", 4.195, 3.406, 15.15], ["Al", 9.101, 3.356, 15.154]], "upper_crystal": {"fills_the_heights_above_A": 15.403, "vectors_A": [[-4.8846, 0.0, 0.0], [1.0856, -11.289, 0.0], [-2.3837, 3.8727, 1.57]], "atoms_A": [["Cu", 11.52, 6.74, 14.226], ["Cu", 10.331, 8.678, 15.009], ["Al", 9.098, 3.386, 15.153], ["Al", 10.252, 8.159, 12.512], ["Al", 10.271, 5.093, 12.728], ["Al", 9.079, 6.452, 14.938]]}}, "run_times": ["relaxations of the guest in the boundary's holes, on the learned potential PET-MAD (236 atoms): 682 s on 32 vCPUs (AMD EPYC).", "r²SCAN relaxation of the boundary with its guest, in our DFT code (236 atoms): 498 s on 16 vCPUs (AMD EPYC 9755).", "r²SCAN single points of the grains' perfect crystals, in our DFT code (6 atoms): 6 s on one H200.", "r²SCAN relaxation of the clean boundary, in our DFT code (234 atoms): 15 s on one H200.", "relaxations of the guest in the perfect crystal's holes, on the learned potential PET-MAD (145 atoms): 331 s on 32 vCPUs (AMD EPYC).", "r²SCAN relaxation of the guest in the perfect crystal, in our DFT code, 2 runs (145 atoms): 13 to 18 s each on one H200.", "r²SCAN single point of the perfect supercell, in our DFT code, 2 runs (144 atoms): 9 to 60 s each on one H200.", "r²SCAN single point of the guest in the perfect crystal, in our DFT code (145 atoms): 54 s on one H200.", "PBEsol relaxation of the bulk, in our DFT code (6 atoms): 36 s on 16 vCPUs (AMD EPYC).", "PBEsol single point of the guest in the perfect crystal, in our DFT code (145 atoms): 36 s on one H200.", "PBEsol single point of the perfect supercell, in our DFT code (144 atoms): 23 s on one H200.", "RPBE relaxation of the bulk, in our DFT code (6 atoms): 35 s on 16 vCPUs (AMD EPYC).", "RPBE single point of the guest in the perfect crystal, in our DFT code (145 atoms): 38 s on one H200.", "RPBE single point of the perfect supercell, in our DFT code (144 atoms): 26 s on one H200.", "r²SCAN single point of the bicrystal with its guests, in our DFT code (236 atoms): 2,238 s on 32 vCPUs (Intel Xeon).", "r²SCAN single points of the grains' perfect crystals, in our DFT code (6 atoms): 16 s on one H100.", "PBEsol single point of the bicrystal with its guests, in our DFT code (236 atoms): 397 s on 32 vCPUs (AMD EPYC).", "PBEsol single points of the grains' perfect crystals, in our DFT code (6 atoms): 13 s on one H100.", "RPBE single point of the bicrystal with its guests, in our DFT code (236 atoms): 781 s on 32 vCPUs (AMD EPYC 9755).", "RPBE single points of the grains' perfect crystals, in our DFT code (6 atoms): 15 s on one H100.", "r²SCAN single point of the bicrystal, in our DFT code (234 atoms): 45 s on one H100.", "PBEsol single point of the bicrystal, in our DFT code (234 atoms): 30 s on one H100.", "RPBE single point of the bicrystal, in our DFT code (234 atoms): 33 s on one H100.", "r²SCAN transmission in our DFT code, 2 runs (345 to 346 atoms): 147 to 157 s each on one H100.", "PBEsol transmission in our DFT code, 2 runs (345 to 346 atoms): 131 s each on one H100.", "LAK transmission in our DFT code, 2 runs (345 to 346 atoms): 161 to 163 s each on one H100.", "r²SCAN relaxation of the boundary with its guests taken out again, in our DFT code (234 atoms): 371 s on 16 vCPUs (AMD EPYC 9755)."]}